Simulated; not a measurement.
{"formula": "RbCuMnTe2", "space_group": "I-4m2", "property": "lattice thermal conductivity", "of": {"temperature_K": 600}, "method": {"name": "the phonons' Boltzmann equation with three-phonon, four-phonon and isotope scattering but none by spins, and wave-like tunnelling between branches, on forces from r²SCAN+rVV10", "program": "The DFT code, phono3py 4.13 and FourPhonon 1.3, with our own scripts for the force constants", "known_error": "In our tests near 300 K, some in PBEsol, crystals that were too anharmonic for this method or had imaginary modes came out at 0.3 to 4 times the measured value."}, "notes": ["The crystal is taken as perfectly ordered, and any mixing of its elements on one kind of site, as in a solid solution, would usually lower the conductivity, and greatly if their masses differ widely.", "Wavevectors q are in the reciprocal axes of the conventional cell.", "The values leave out spin–orbit coupling.", "The remaining notes are on the crystal's structure and ground state.", "Without a U, the gap in r²SCAN+rVV10 of a compound with moments on an open d shell can be several times too narrow.", "r²SCAN+rVV10 can choose the wrong magnetic order, or give one to a crystal that really has none."], "caution": "Some of these results are doubtful; see the notes after them.", "structure": {"cell": {"a": 4.301, "c": 15.149}, "sites": [["Rb", "2a", 0, 0, 0], ["Cu", "2c", 0, 0.5, 0.25], ["Mn", "2d", 0, 0.5, 0.75], ["Te", "4e", 0, 0, 0.3567]], "relaxed_in": "r²SCAN+rVV10", "starting_structure": "a calculated one, made by putting other elements into a structure from the Materials Project or the Crystallography Open Database and relaxing it with the learned potential PET-OMat"}, "values": {"conductivity_W_per_m_K": null}, "ground_state": {"method": "r²SCAN+rVV10", "program": "dft", "energy_above_hull_meV_per_atom": 0, "magnetic_order": "antiferromagnetic"}, "notes_on_the_results": {"notes": ["The conductivity isn't settled, since in displacements as large as thermal motion's at 600 K the cubic forces are 37.3% of the harmonic ones, and we trust force constants of the lattice at rest only up to 30%. The fitted force constants give no imaginary phonon.", "Its phonons' widths are on average 14.0% of their frequencies, where we trust this perturbation theory only up to 8%. Without four-phonon scattering, whose calculated rates are unsure once they are so high, the mean width would be 4.5%. The solution itself came to 0.56 W/(m K), as a mean over directions. That and the figures below may be far off, and count as no values. In our tests, crystals that were too anharmonic mostly came out at 0.4 to 0.9 times their measured conductivities, but CuI at 4 times. The force constants were fitted to the forces in 82 randomly displaced supercells, with Born charges found by perturbation theory with PBEsol+U, on the crystal as relaxed in that, with a U of 3.9 eV on Mn.", "By direction, the solution came to 0.65 W/(m K) in the plane of a and b, and 0.38 along c.", "The forces are those of the antiferromagnetic state that was calculated, at 0 K. Its spins then have less symmetry than the crystal, so the fit averages the force constants over their domains, and misses the harmonic forces by 0.6%. Heat that the spins carry is left out, and so is their scattering of phonons. That scattering would lower the lattice's part, above all where the spins are disordered. In our test at 300 K, MnF₂, MnO and MnTe, and NiO and Fe₂O₃ with a U, came out at 0.7 to 1.4 times their measured conductivities, but Cr₂O₃ at 3.4 times.", "The heat capacity is 1.47 MJ/(m³ K). In displacements as large as classical thermal motion's, the cubic forces are 37% of the harmonic ones. The strongest bonds set that figure, which says little of a loosely held atom. Over all the modes, most of which carry little heat, the phonons' widths are on average 14.0% of their frequencies, and would be 4.5% without four-phonon scattering. Four-phonon collisions make 31% of the scattering of those that carry the heat.", "Half of the heat is carried by phonons below 31 cm⁻¹, and nine tenths below 63, in a spectrum that reaches 215 and whose widest gap runs from 137 to 190. Half is carried by free paths of over 7.2 nm, in modes that hold 1.0% of the heat capacity. Half is carried by phonons that are faster than 1.6 km/s, and half by those that live longer than 4.2 ps. These medians follow whichever modes still carry the heat, so more scattering can raise them.", "By frequency, 31% of the heat is carried below 20 cm⁻¹, and from there, in steps of 10 cm⁻¹, the shares are 15, 21, 13, 8, 5 and 3%, with 4% above 80. By branch, counted from the lowest at each wavevector, the first 6 carry 18, 33, 33, 4, 4 and 3%, and the other 9 together 5%.", "These are the 8 modes with the largest shares of the heat on this mesh of 2,890 wavevectors, each with its number of equivalent wavevectors, its frequency, speed and lifetime, and their joint share: branch 3 at q = (1/17, 0, 0), ×4, 15 cm⁻¹, 3.3 km/s, 41 ps, 7.9%; branch 2 at q = (1/17, 0, 1/5), ×8, 11 cm⁻¹, 1.7 km/s, 46 ps, 3.7%; branch 2 at q = (1/17, 1/17, 0), ×4, 14 cm⁻¹, 2.1 km/s, 48 ps, 3.0%; branch 3 at q = (0, 0, 1/5), ×2, 12 cm⁻¹, 2.7 km/s, 44 ps, 2.7%; branch 3 at q = (1/17, 0, 1/5), ×8, 19 cm⁻¹, 3.0 km/s, 8.1 ps, 2.2%; branch 3 at q = (2/17, 1/17, 1/5), ×16, 33 cm⁻¹, 2.8 km/s, 4.8 ps, 1.6%; branch 2 at q = (1/17, 1/17, 1/5), ×8, 16 cm⁻¹, 2.0 km/s, 15 ps, 1.6%; branch 3 at q = (2/17, 1/17, 0), ×8, 31 cm⁻¹, 2.9 km/s, 7.4 ps, 1.4%. The modes nearest Γ also stand for the longer waves that the mesh misses, so their shares, and those of the lowest frequencies, depend on the mesh. The four-phonon rates are sampled at random, so the lifetime and share of a mode that is scattered mostly that way can be far off.", "It would be 49% higher without four-phonon scattering, the same with one isotope of each element, and 1% lower by relaxation times, which treat every collision as resisting the flow. Tunnelling between modes gives 20% of it, or 0.11 W/(m K), which is left out of the shares of the heat above. Our own correction for the longest sound waves, which phono3py's mesh samples poorly, gives 9% of the conductivity. In grains of 100 nm, whose walls scatter every phonon, it is 0.48 W/(m K), or 86% as much. That includes 0.11 W/(m K) of tunnelling, which was calculated again with the walls' scattering added to the modes' widths. Of the heat in those grains, tunnelling aside, half is carried below 34 cm⁻¹ and nine tenths below 67, and the lowest three branches carry 82%. With tunnelling, the conductivity within such a grain is 0.56 W/(m K) along a, 0.56 along b and 0.32 along c. Tunnelling isn't calculated again for the mean values without four-phonon scattering and with one isotope of each element, but is held at 0.11 W/(m K).", "By the fitted force constants, the lowest optical mode at Γ is 57 cm⁻¹, moving the atoms mostly perpendicular to c, with 58% of its kinetic energy on Te, 27% on Cu and 13% on Mn; and the lowest mode of the waves that double the cell, at the zone-boundary point q = (0, 0, 1), is 30 cm⁻¹, moving the atoms mostly perpendicular to c, with 64% of its kinetic energy on Te, 22% on Cu and 13% on Mn. Under 40 cm⁻¹ the fit can be off by tens of cm⁻¹, and can hide a weak instability. A mode can be low because its atoms are heavy, so these shares needn't show which atom is held most loosely.", "At 600 K its phonons are strongly damped. Heat then also shifts their frequencies, which is left out, and can change the value by a third or more.", "A separate calculation of its harmonic spectrum, by frozen waves, found no imaginary mode at its own wavevectors."]}, "run_times": {"this_property": ["Drawing of randomly displaced supercells: 1 s on 4 vCPUs (Intel Xeon).", "r²SCAN+rVV10 single point, 86 runs (spin-polarised): from 9 s (40 atoms, 4 k-points) to 85 s (50 atoms, 9 k-points) on 16 vCPUs, summing to 45 min.", "PBEsol+U single point, 2 runs (10 atoms, spin-polarised): 23 s (36 k-points) and 67 s (144 k-points) on 4 vCPUs (Intel Xeon).", "PBEsol+U relaxation (10 atoms, 36 k-points, spin-polarised, 4 steps): 47 s on 4 vCPUs (Intel Xeon).", "PBEsol+U single point with band energies, 2 runs (10 atoms, 144 k-points, spin-polarised): 29 s (bands at 45 k-points) and 49 s (bands at 63 k-points) on 16 vCPUs (Intel Xeon).", "PBEsol+U DFPT permittivity and Born charges with their ground state (10 atoms, 75 k-points, further k-points of its own for the field's response, spin-polarised): 3.0 min on 16 vCPUs (Intel Xeon).", "phono3py and FourPhonon, phonon Boltzmann transport with three-phonon scattering and randomly sampled four-phonon processes, after a fit of force constants to given forces (5 atoms, 2,890 three-phonon q-points): 2.1 min on 16 vCPUs (Intel Xeon).", "Together these used 14 vCPU-hours."]}}